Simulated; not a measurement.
{"formula": "CrPS4", "space_group": "C2/m", "property": "dielectric response", "method": {"name": "r²SCAN+rVV10 finite displacements for the vibrations and the Born charges, by forces and Berry phases, and PBEsol+U (U = 2.8 eV on Cr) perturbation theory for the electronic permittivity, at 0 K, in its magnetic order", "program": "dft", "known_error": "In our tests on magnetic insulators, nearly all with a U, PBEsol's electronic permittivity on its own structures was typically 17% above the measured one (17 crystals, whose mean errors ran from 5 to 40%), and in CrN, where it stood in as it does here, both permittivities were about 35% above those of one measured film, but no tested crystal was made of layers or chains."}, "notes": ["The indices and the reflectance, at normal incidence, hold well below the gap and above the vibrations, and the polarisability is by Clausius and Mossotti's relation. A single permittivity is a mean over directions, and the single index and the reflectance follow from the mean electronic permittivity. The principal indices are listed lowest first, and the birefringence is their spread.", "Tensors have x along a and y in the plane of a and b, and a Born tensor is that of the atom at its site's listed position, with a row for each direction of the field. An element's sites are numbered in the structure's order.", "The listed frequencies are harmonic, at Γ and transverse, with each degenerate set given once. Stability away from Γ wasn't calculated.", "The remaining notes are on the crystal's structure and ground state.", "Without a U, the gap in r²SCAN+rVV10 of a compound with moments on an open d shell can be several times too narrow.", "r²SCAN+rVV10 can choose the wrong magnetic order, or give one to a crystal that really has none."], "caution": "Some of these results are doubtful; see the notes after them.", "values": {"static_permittivity": 9.63, "electronic_permittivity": 7.83, "ionic_permittivity": 1.79, "refractive_index": 2.8, "principal_refractive_indices": [2.233, 2.985, 3.098], "birefringence": 0.864, "reflectance_below_the_gap": 0.224, "electronic_polarisability_Å3_per_formula_unit": 20.1, "static_permittivity_tensor": [[13.0, 0, -0.41], [0, 10.7, 0], [-0.41, 0, 5.2]], "electronic_permittivity_tensor": [[9.59, 0, -0.16], [0, 8.91, 0], [-0.16, 0, 4.99]], "born_charges_e": [{"site": "Cr", "mean": 1.96, "tensor": [[2.11, 0, -0.13], [0, 2.84, 0], [-0.41, 0, 0.92]]}, {"site": "P", "mean": 2.76, "tensor": [[4.59, 0, -0.7], [0, 2.8, 0], [-0.11, 0, 0.9]]}, {"site": "S1", "mean": -0.78, "tensor": [[-0.84, 0, 0.27], [0, -1.23, 0], [0.31, 0, -0.27]]}, {"site": "S2", "mean": -1.56, "tensor": [[-2.9, 0, -0.45], [0, -1.49, 0], [-0.2, 0, -0.28]]}, {"site": "S3", "mean": -1.19, "tensor": [[-1.48, 0.41, 0.51], [0.49, -1.46, 0.17], [0.2, 0.15, -0.63]]}], "infrared_active_frequencies_cm-1": [135, 185, 210, 211, 219, 245, 272, 301, 312, 317, 347, 405, 503, 549, 603], "permittivity_that_each_adds": [0.04, 0.11, 0.09, 0.12, 0.02, 0.0, 0.05, 0.03, 0.14, 0.29, 0.21, 0.14, 0.36, 0.03, 0.15], "other_optical_frequencies_cm-1": [88, 117, 120, 155, 173, 189, 217, 231, 256, 268, 295, 301, 324, 344, 409, 513, 541, 594], "highest_polar_longitudinal_frequency_cm-1": 618}, "structure": {"cell": {"a": 10.878, "b": 7.267, "c": 6.15, "beta": 92.06}, "sites": [["Cr", "4g", 0, 0.2453, 0], ["P", "4i", 0.2024, 0, 0.8359], ["S", "4i", 0.1294, 0, 0.1457], ["S", "4i", 0.3935, 0, 0.8097], ["S", "8j", 0.1343, 0.2335, 0.7013]], "relaxed_in": "r²SCAN+rVV10", "starting_structure": "a measured one from the Crystallography Open Database"}, "measured": ["The measured highest Raman-active phonon that isn't an LO mode is about 610 cm⁻¹, at room temperature, by Raman scattering, on a single crystal (Neal et al., 2021).", "A measured frequency includes anharmonicity, which a harmonic one leaves out, and a mode that the measurement doesn't see can lie higher."], "ground_state": {"method": "r²SCAN+rVV10", "program": "dft", "energy_above_hull_meV_per_atom": 0, "magnetic_order": "antiferromagnetic"}, "notes_on_the_results": {"notes": ["Perturbation theory here doesn't take r²SCAN with spin, so the electronic permittivity is PBEsol+U's, on the same structure. HSE06 gave no electronic permittivity. The response to a field didn't converge with the k-points of our usual mesh, and no finer one was run. So PBEsol stood in for HSE06, with a U of 2.8 eV on Cr. In our tests PBEsol+U's value was 8 to 34% above HSE06's in seven magnets, and 81% in one with a narrow gap, so it doesn't compare well with another crystal's in HSE06.", "Light that passes straight through the layers has indices of 2.985 and 3.096, which differ by 0.111.", "For a field straight across the layers the static permittivity is 5.20. Of the 1.79 that the ions add to the mean permittivity, 0.36 comes from the vibration at 503 cm⁻¹ (kinetic energy 58% P and 40% S), 0.29 from that at 317 cm⁻¹ (66% S and 32% Cr) and 0.21 from that at 347 cm⁻¹ (51% S and 47% Cr). The lowest vibration that adds 0.1 or more is at 185 cm⁻¹ (62% S and 30% Cr), and adds 0.11. The polar vibrations' mean frequency, weighted by what each adds and taken over inverse squares, is 310 cm⁻¹. That leaves out those under 185 cm⁻¹, which together add only 0.04.", "The lowest optical vibration's kinetic energy is 85% S and 15% Cr, and the highest one's 61% P and 39% S.", "With so narrow a gap the electronic permittivity can be far off.", "The structure's symmetry forbids piezoelectricity.", "For comparison, the crystal was relaxed again and calculated wholly in PBEsol, with a U of 2.8 eV on Cr, without dispersion forces. Its volume there is 2.0% larger. That gives a mean electronic permittivity of 7.63 and a static one of 9.27, with the lowest vibration at 79 cm⁻¹. That relaxation, and any run in PBEsol with phonons or Berry phases, count in this record's times, but not in its values.", "The remaining notes are on the crystal's structure and ground state.", "The crystal's relaxation began in space group C2 with 12 atoms in the primitive cell, and ended within 0.03 Å of the higher symmetry of space group C2/m."]}, "run_times": {"this_property": ["r²SCAN+rVV10 finite-difference Γ-point phonons with their ground state (24 atoms, 50 k-points, spin-polarised): 45 min on 16 vCPUs (AMD EPYC).", "r²SCAN+rVV10 single point with Berry-phase polarisation, 22 runs (24 atoms, 108 k-points, spin-polarised): 2.1 to 4.4 min each on 16 vCPUs (AMD EPYC), summing to 80 min.", "HSE06 single point (24 atoms, 18 k-points, spin-polarised): 5.5 min on 16 vCPUs (AMD EPYC).", "HSE06 DFPT permittivity and Born charges with their ground state (24 atoms, 18 k-points, spin-polarised): 89 min on 32 vCPUs (Intel Xeon).", "PBEsol+U single point (24 atoms, 24 k-points, spin-polarised): 20 s on 4 vCPUs (Intel Xeon).", "PBEsol+U single point (24 atoms, 96 k-points, spin-polarised): 21 s on 16 vCPUs (AMD EPYC).", "PBEsol+U single point with band energies, 5 runs (24 atoms, 96 k-points, spin-polarised): from 19 s (bands at 51 k-points) to 30 s (bands at 27 k-points) on 16 vCPUs (AMD EPYC), summing to 2.0 min.", "PBEsol+U DFPT permittivity and Born charges with their ground state, 2 runs (24 atoms, spin-polarised): 90 s (18 k-points) and 6.0 min (50 k-points, 256-point k-mesh for the field's response in a reduced basis) on 16 vCPUs (AMD EPYC).", "PBEsol+U relaxation, 2 runs (24 atoms, spin-polarised): 27 s (96 k-points, 2 steps) and 74 s (24 k-points, 9 steps) on 16 vCPUs (AMD EPYC).", "PBEsol+U DFPT Γ-point phonons, permittivity and Born charges with their ground state (24 atoms, 50 k-points, 256-point k-mesh for the field's response in a reduced basis, spin-polarised): 52 min on 16 vCPUs (AMD EPYC).", "Together these used 99 vCPU-hours."]}}